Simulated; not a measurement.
{"material": "A free film of α-PbO₂-type (Pbcn) GeO2 with (001) faces, 3 layers of cations thick, at its crystal's own lattice, bare", "series": ["A free film of a compound in the phase α-PbO₂-type (Pbcn) with (001) faces, 3 layers of cations thick, at its crystal's own lattice, bare. What changes is the compound.", "A free film of α-PbO₂-type (Pbcn) GeO2 with (001) faces, at its crystal's own lattice, bare. What changes is the thickness."], "method": "Plane-wave PAW DFT in VASP 6.6.1, with static nuclei and a 600 eV cutoff, on a neutral periodic film of Ge6O12 with 14 Å of vacuum and a dipole correction. It was cut from the crystal's r²SCAN+rVV10 structure (indexed on a cell of 4.305, 5.324 and 4.773 Å at 90.0°, 90.0° and 90.0°), with a face of 4.305 × 5.324 Å at 90.0°. Energies are on a 2×3 k-mesh that is shifted off Γ. Levels are on a 4×4 one with Γ, which can miss a band's edge, and so are HSE06's energies, as differences from r²SCAN+rVV10's. One-shot HSE06 is HSE06's energy and levels on r²SCAN+rVV10's orbitals, without self-consistency. There is no vibrational energy, substrate or electrode. The learned potential PET-MAD, with an electrostatic term of ours, relaxed 188 arrangements of a face on 1 cut between the layers of cations, with the inside held, and then 22 whole films. It also relaxed 11 starts made from the forms that like films take at another thickness or strain, in a smaller cell or in a like compound. With steps from PET-MAD, r²SCAN+rVV10 relaxed 3 structures, and this is the lowest that keeps the phase. The others ended +0.00 and -0.84 eV from it. One that only DFT keeps may have little or no barrier against leaving its phase. No larger cell was searched, and no other phase unless this film or a like one fell into it. Every atom was free, with no symmetry. The other functionals' values are single points on that structure and on its crystal's. By our own marks, a film keeps its phase if at most a twentieth of its middle layers' bonds break, as few are new, and as vectors they lie within 0.35 Å of the crystal's on average. A bond that moves by over 1.2 Å counts as broken.", "known_errors": ["r²SCAN+rVV10's bare surface energies, as means over Wulff shapes, against 17 measured on oxides, nearly all by calorimetry on powders: 28% off on average (our mark is 25%), and 7 are too large in size; the changes between them are 79% off (mark 50%), and 37 of 49 go the right way. This missed our marks. The measurements disagree too: monoclinic ZrO2 has 3.45 J/m² by its heat of solution (Radha et al., 2009), and 1.93 by that of adsorbing water (Drazin and Castro, 2015).", "r²SCAN+rVV10's shifts of the outer atoms, against 18 from diffraction on TiO2, Al2O3, MgO and ZnO: 64% off on average (our mark is 40%), and 12 are too large in size; 16 of 18 have the right sign. This missed our marks.", "The crystals' ionisation energies in HSE06, one-shot or self-consistent, against 9 from photoemission on oxides and GaN: 7% off on average (our mark is 10%), and 3 are too large in size; the changes between them are 71% off (mark 50%), and 24 of 27 go the right way. This missed our marks.", "A search with twice the effort, from another seed, found a lower form, by over 0.02 J/m², in 0 of 40 bare films that keep their phase. The largest gain was 0.00 J/m², or 0% of their mean surface energy.", "The records give the forms so found, but a film with no such start may have missed as much.", "In PBEsol, Quantum ESPRESSO's energies for each area differ from VASP's by 1.1% on average, in 82 of our bare films.", "On average over the 15 of our bare GeO2 films that had both, one-shot HSE06 differs from self-consistent HSE06 by 0.5% in the energy for each area, +0.01 eV (+0.1%) in the ionisation energy and -0.02 eV (-0.6%) in the gap."], "doubts": ["Some of these results are doubtful; see the notes after them."], "thickness_at_the_crystal's_density_nm": 0.72, "r²SCAN+rVV10_phase": "Of the 24 bonds that its middle has as cut, it has broken 0, and it has made 0 new. As vectors they lie 0.34 Å from the crystal's. The coordination there is 6.0. So it keeps its phase. It is only metastable, as another film that was found lies 0.84 eV a cell (140 meV per cation) lower in r²SCAN+rVV10, at the same lattice. Of the 24 bonds that that one's middle has as cut, it has broken 6, and it has made 4 new. As vectors they lie 0.69 Å from the crystal's. The coordination there is 5.9. So it has left its phase, as it was cut. Of the compound's crystals that we calculated, each turned and strained to fit, the nearest to its middle is α-PbO₂-type (Pbcn), with the atoms a root-mean-square 0.75 Å off, and the next is rutile (P4₂/mnm), at 0.77 Å. That is no close fit.", "energies": {"about": "The film's energy over that of its crystal, for the area of its two faces, so it's their mean.", "surface_energy_J_per_m2": {"r²SCAN+rVV10": 1.916, "r²SCAN": 1.629, "PBEsol": 1.466, "LDA": 1.813, "one-shot HSE06": 1.39, "HSE06": 1.382, "spread_as_percent_of_the_main_value": 28}, "the_compound's_usual_phase": "rutile (P4₂/mnm)", "the_film's_energy_over_that_phase's_crystal_meV_per_cation": {"r²SCAN+rVV10": 1013.1, "r²SCAN": 885.8, "PBEsol": 797.2, "LDA": 955.9, "one-shot HSE06": 778.0, "HSE06": 773.8}, "its_own_crystal's_part_of_that_meV_per_cation": {"r²SCAN+rVV10": 99.7, "r²SCAN": 108.8, "PBEsol": 98.0, "LDA": 91.3, "one-shot HSE06": 115.0, "HSE06": 114.9}}, "r²SCAN+rVV10_stress": {"about": "The film's stress beyond its crystal's, as the mean of its two faces. It's positive where a face would shrink, and x is along the cell's first axis.", "surface_stress_N_per_m": {"xx": -2.19, "yy": -0.83, "xy": 0.0}}, "levels_eV": {"the_top's_vacuum_over_the_bottom's": {"r²SCAN+rVV10": 0.0, "r²SCAN": 0.0, "PBEsol": 0.0, "LDA": 0.0, "HSE06": 0.0}, "about_the_edges": "Against the vacuum beside each face. The film's own edges are its last filled and first empty levels, wherever in the film they lie. The crystal's edges are those of the bulk, placed by the mean potential at the middle layers' cations, so they leave out surface states and confinement.", "the_film's_own_edges": {"r²SCAN+rVV10": {"top": {"ionisation_energy": 7.85, "electron_affinity": 5.22}, "bottom": {"ionisation_energy": 7.85, "electron_affinity": 5.22}, "gap": 2.63}, "one-shot HSE06": {"top": {"ionisation_energy": 8.72, "electron_affinity": 4.87}, "bottom": {"ionisation_energy": 8.72, "electron_affinity": 4.87}, "gap": 3.85}, "HSE06": {"top": {"ionisation_energy": 8.69, "electron_affinity": 4.83}, "bottom": {"ionisation_energy": 8.69, "electron_affinity": 4.82}, "gap": 3.86}}, "the_crystal's_edges": {"r²SCAN+rVV10": {"top": {"ionisation_energy": 7.93, "electron_affinity": 5.15}, "bottom": {"ionisation_energy": 7.93, "electron_affinity": 5.14}, "gap": 2.78}, "one-shot HSE06": {"top": {"ionisation_energy": 8.77, "electron_affinity": 4.83}, "bottom": {"ionisation_energy": 8.76, "electron_affinity": 4.82}, "gap": 3.94}, "HSE06": {"top": {"ionisation_energy": 8.74, "electron_affinity": 4.75}, "bottom": {"ionisation_energy": 8.73, "electron_affinity": 4.75}, "gap": 3.99}}}, "r²SCAN+rVV10_structure": {"about": "Coordinations are Hoppe's effective ones, with their weighted bond lengths. An anion's charge is Bader's, with its hydrogens'. A face's anions are those down to 1.2 Å under its outer layer of cations.", "space_group_within_0.05_A": "Pnc2", "its_cut_leaves_two_like_faces": true, "the_crystal": {"coordination": 6.0, "bond_A": 1.89, "bader_charge_e": 2.59, "anions": ["8 O on 3 cations at 1.89 Å, -1.29 e"]}, "layers_of_cations_from_the_top": {"coordination": [4.0, 6.0, 4.0], "bond_A": [1.792, 1.875, 1.792], "bader_charge_e": [2.44, 2.59, 2.44]}, "spacings_between_them_A": [2.438, 2.439], "their_changes_from_the_crystal's_percent": [2.2, 2.2], "each_face's_anions_and_any_foreign_ones_inside": {"top": ["4 O on 2 cations at 1.81 Å, -1.22 e"], "bottom": ["4 O on 2 cations at 1.81 Å, -1.22 e"]}, "cell_A": [[4.305, 0.0, 0.0], [0.0, 5.324, 0.0], [0.0, 0.0, 20.7]], "fractional_positions": {"O": "0.1750 0.3841 0.6613; 0.3257 0.8841 0.6613; 0.6885 0.4030 0.5825; 0.8122 0.9030 0.5824; 0.2494 0.1297 0.5360; 0.2514 0.6297 0.5360; 0.7513 0.1297 0.4640; 0.7494 0.6298 0.4640; 0.3124 0.4030 0.4176; 0.1884 0.9030 0.4176; 0.8259 0.3838 0.3387; 0.6747 0.8838 0.3387", "Ge": "0.0924 0.1104 0.6178; 0.4082 0.6104 0.6178; 0.5004 0.3723 0.5000; 0.0004 0.8723 0.5000; 0.9079 0.1100 0.3822; 0.5927 0.6100 0.3822"}}, "notes_on_the_results": {"doubts": ["Any faces with which it leaves its phase are passed over, so its faces needn't be those that it has at other thicknesses.", "No barrier towards the lower film was calculated, so this one may only rest on a shoulder on the way there."]}, "run_times": ["a crystal's r²SCAN+rVV10 relaxation in VASP, with steps from PET-MAD, 2 runs (6 to 12 atoms): 347 to 884 s each on 16 vCPUs (AMD EPYC).", "a search of the faces with the learned potential PET-MAD, 2 runs (18 atoms): 122 to 123 s each on 16 vCPUs (AMD EPYC).", "a film's r²SCAN+rVV10 relaxation in VASP, with steps from PET-MAD (18 atoms): 1,780 s on 8 vCPUs (Intel Xeon).", "a film's r²SCAN+rVV10 relaxation in VASP, with steps from PET-MAD, 2 runs (18 atoms): 324 to 399 s each on 16 vCPUs (AMD EPYC, Intel Xeon).", "relaxations with the learned potential PET-MAD, 2 runs (18 atoms): 30 to 35 s each on 8 vCPUs (AMD EPYC, Intel Xeon).", "a film's single points in VASP, in r²SCAN+rVV10, r²SCAN, PBEsol and the LDA, with Bader's charges by critic2 (18 atoms): 376 s on 16 vCPUs (Intel Xeon).", "a film's one-shot HSE06 single point in VASP, after one in r²SCAN+rVV10 (18 atoms): 390 s on 16 vCPUs (Intel Xeon).", "a film's HSE06 single point in VASP, after one in r²SCAN+rVV10 (18 atoms): 1,372 s on 32 vCPUs (Intel Xeon).", "a crystal's single points in VASP, in r²SCAN+rVV10, r²SCAN, PBEsol and the LDA, with Bader's charges by critic2 (12 atoms): 314 s on 8 vCPUs (AMD EPYC).", "a crystal's one-shot HSE06 single point in VASP, after one in r²SCAN+rVV10, 3 runs (6 to 12 atoms): 287 to 1,395 s each on 16 vCPUs (AMD EPYC, Intel Xeon).", "a crystal's HSE06 single point in VASP, after one in r²SCAN+rVV10, 3 runs (6 to 12 atoms): 4,934 to 8,954 s each on 32 vCPUs (AMD EPYC).", "a crystal's single points in VASP, in r²SCAN+rVV10, r²SCAN, PBEsol and the LDA, with Bader's charges by critic2, 2 runs (6 to 12 atoms): 267 to 441 s each on 16 vCPUs (AMD EPYC)."]}